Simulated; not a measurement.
{"formula": "Na3Sn2TaSe6", "space_group": "C2/m", "property": "Mössbauer parameters", "of": {"nucleus": "119Sn"}, "method": {"name": "r²SCAN+rVV10", "program": "dft", "known_error": "In our tests its isomer shifts missed 27 measured ones by 0.12 mm/s on average, and its splittings were typically a quarter off, and too large for tin(II)."}, "notes": ["The parameters are for atoms at rest. Velocities are for the γ ray of 23.87 keV. The splitting has the sign of eQVzz, for the excited level's tabulated quadrupole moment Q of −132 mb (Stone, IAEA, INDC(NDS)-0833, 2021).", "The isomer shift is against CaSnO₃ or SnO₂, from the density at the nucleus by a straight line that is fitted to the measured shifts of 27 sites. How well it ranks similar crystals hasn't been tested.", "Spin–orbit coupling is left out, which can move the gradients at and beside Sn and Ta. In our tests it moved some heavy elements' by next to nothing, and Bi's in Bi₂Se₃ by over half."], "caution": "The crystal's structure or ground state is in some doubt; see the notes after the results.", "structure": {"cell": {"a": 7.136, "b": 12.361, "c": 7.058, "beta": 110.01}, "sites": [["Na", "2a", 0, 0, 0], ["Na", "4g", 0, 0.3246, 0], ["Sn", "4h", 0, 0.165, 0.5], ["Ta", "2d", 0, 0.5, 0.5], ["Se", "4i", 0.2768, 0, 0.7246], ["Se", "8j", 0.2256, 0.3495, 0.7253]], "relaxed_in": "r²SCAN+rVV10", "starting_structure": "a calculated one from the Alexandria database"}, "values": {"sites": {"Sn": {"isomer_shift_mm_per_s": 3.55, "quadrupole_splitting_mm_per_s": -0.11, "Vzz_1e21_V_per_m2": 1.27, "asymmetry": 0.3, "Vzz_axis": "at 65° to its shortest bond (to Se)"}}}, "ground_state": {"method": "r²SCAN+rVV10", "program": "dft", "energy_above_hull_meV_per_atom": 0, "magnetic_order": "none"}, "notes_on_the_results": {"notes": ["By Löwdin's projections, Sn's valence shell holds 1.83 s and 1.76 p electrons, of which the p orbital along the axis of Vzz holds 0.59 electrons, and the two across it 0.58 each on average. These counts move charge from anions to cations, so they compare only between sites with like neighbours, and to about 0.03 electron. In our tests an imbalance of under 0.2 electron followed the gradient poorly. In a few test crystals an s electron was worth about +3.6 mm/s of shift, and a p electron −0.4.", "The remaining notes are on the crystal's structure and ground state.", "In r²SCAN+rVV10, a gap as narrow as this crystal's is often half the real one, or less."]}, "run_times": {"this_property": ["r²SCAN+rVV10 single point with electric field gradients (12 atoms, 135 k-points): 14 s on 16 vCPUs (AMD EPYC).", "r²SCAN+rVV10 single point (12 atoms, 135 k-points): 18 s on 16 vCPUs (Intel Xeon).", "Together these used 8.5 vCPU-minutes."]}}